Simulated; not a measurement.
{"formula": "AgAuS", "space_group": "P2_1/m", "property": "spin–orbit splittings at the band edges", "method": {"name": "r²SCAN with spin–orbit coupling", "program": "dft", "known_error": "In our tests on 11 semiconductors with no atom heavier than tellurium, r²SCAN's split-off energies were typically 5% under the measured ones (in Carrier and Wei, arXiv:cond-mat/0403409), while its gaps are usually too narrow, and its spin splittings have had only one test against measurement (Sakano et al., arXiv:1205.3005)."}, "notes": ["The bands, and so the gap, were made self-consistent with spin–orbit coupling, with no atom moved.", "The crystal has an inversion, which with time reversal keeps every level twofold, so no band's spins are split.", "The remaining notes are on the crystal's structure and ground state.", "r²SCAN+rVV10 puts Cu's and Ag's filled d levels too high, so such a compound's gap is typically 0.6 to 1.1 eV too narrow, and can close.", "With spin–orbit coupling a gap in r²SCAN+rVV10 is usually too narrow, so it needn't be nearer the real one than the gap without."], "caution": "The crystal's structure or ground state is in some doubt; see the notes after the results.", "values": {"r²SCAN_gap_without_the_coupling_eV": 0.48, "r²SCAN_gap_with_the_coupling_eV": 0.36, "valence_top_at": "Γ", "conduction_bottom_at": "Γ", "valence_spin_splitting_meV": 0, "valence_spin_splitting_coefficient_α_eV_Å": 0, "conduction_spin_splitting_meV": 0, "conduction_spin_splitting_coefficient_α_eV_Å": 0}, "structure": {"cell": {"a": 4.086, "b": 5.931, "c": 5.744, "beta": 70.55}, "sites": [["Ag", "2a", 0, 0, 0], ["Au", "2c", 0, 0, 0.5], ["S", "2e", 0.3313, 0.25, 0.1965]], "relaxed_in": "r²SCAN+rVV10", "starting_structure": "a calculated one, made by putting other elements into a structure from the Materials Project or the Crystallography Open Database and relaxing it with the learned potential PET-OMat"}, "ground_state": {"method": "r²SCAN+rVV10", "program": "dft", "energy_above_hull_meV_per_atom": 69, "magnetic_order": "none"}, "notes_on_the_results": {"notes": ["Without the coupling, neither edge is a threefold level that lies clear of the other bands, so no split-off energy is given.", "The remaining notes are on the crystal's structure and ground state.", "The crystal's relaxation moved far from the starting structure.", "The crystal's strongest bonds, judged by their lengths, formed layers before its relaxation, and now form a three-dimensional network.", "The crystal lies 69 meV per atom above another structure of this formula, one from our own calculations in space group Cc."]}, "run_times": {"this_property": ["r²SCAN single point, 2 runs (6 atoms): 7 s (72 k-points) and 12 s (280 k-points) on 4 vCPUs (AMD EPYC).", "r²SCAN single point with band energies (6 atoms, 162 k-points, bands at 273 k-points): 11 s on 16 vCPUs (AMD EPYC).", "r²SCAN single point with band energies (6 atoms, 162 k-points, bands at 5 k-points): 9 s on 4 vCPUs (AMD EPYC).", "r²SCAN+SOC single point with band energies (6 atoms, 120 k-points, with a search for the band edges over many further k-points): 9 s on 16 vCPUs (AMD EPYC).", "Together these used 7.2 vCPU-minutes."]}}